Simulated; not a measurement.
{"formula": "RbPb2Br5", "space_group": "I4/mcm", "property": "relaxed structure and ground state", "method": {"name": "optB88-vdW", "program": "VASP 6.6.1", "in_general": "The crystal is relaxed with density functional theory in VASP, a plane-wave PAW code, using optB88-vdW, a nonlocal van der Waals functional, with spin. DFT starts from a learned potential's guess (PET-MAD or PET-OMat) where that lies near the starting structure, and from the starting structure too where the guess goes far. A few collinear magnetic orders are tried wherever a moment survives, and the relaxation keeps the starting symmetry unless such an order lowers it. All this is at 0 K, for perfectly ordered crystals, without zero-point energy, spin–orbit coupling or a Hubbard U. VASP gives the energies, forces and stresses, and our own optimiser moves the atoms and the cell, with the stress corrected for the finite cutoff.", "caveats": ["Spin–orbit coupling, which is left out, may narrow this gap. In our tests on 186 insulators with lead, pooled over methods from PBE and r²SCAN to hybrids and G₀W₀, it took 0.3 eV off the gap in the median, and up to 1.4."]}, "values": {"volume_Å3_per_atom": 32.32, "density_g_per_cm3": 5.78, "formation_energy_eV_per_atom": -1.215, "band_gap_eV": 2.92, "least_direct_gap_eV": 3.04, "magnetic_order": "none"}, "structure": {"cell": {"a": 8.48, "c": 14.383}, "sites": [["Rb", "4a", 0, 0, 0.25], ["Pb", "8h", 0.1632, 0.6632, 0], ["Br", "4c", 0, 0, 0], ["Br", "16l", 0.1535, 0.6535, 0.3619]], "relaxed_in": "optB88-vdW", "starting_structure": "a measured one from the Crystallography Open Database", "before_relaxation": {"space_group": "I4/mcm", "cell": {"a": 8.41, "c": 14.5}, "sites": [["Rb", "4a", 0, 0, 0.25], ["Pb", "8h", 0.158, 0.658, 0], ["Br", "4c", 0, 0, 0], ["Br", "16l", 0.163, 0.663, 0.365]]}}, "measured": ["Measured at an unlisted temperature: a = 8.410 Å and c = 14.500 Å (Journal of the Chemical Society, page 119, 1937; COD 1010211). Cells that old were often given in kX units, and so may be 0.2% too short. The relaxed volume is 0.8% larger. In the measured cell, the relaxed fractional coordinates put every atom within 0.13 Å of its measured place."], "notes_on_the_results": {"notes": ["Relaxed RbPb₂Br₅: space group I4/mcm, 16 atoms in the primitive cell, 32.32 Å³ per atom, 5.78 g/cm³", "Neighbours: Rb has 10 Br (8 at 3.59 and 2 at 3.60 Å). Pb has 8 Br (2 at 2.96, 2 at 3.17 and 4 at 3.34 Å). Br1 has 4 Pb at 3.17 Å and 2 Rb at 3.60 Å. Br2 has 3 Pb (1 at 2.96 and 2 at 3.34 Å) and 2 Rb at 3.59 Å. The shortest Pb–Pb distance is 3.91 Å.", "Formation energy: −1.215 eV per atom, from bcc Rb (space group Im-3m), fcc Pb (space group Fm-3m) and solid Br₂ (space group Cmce).", "Magnetism: no moments survive from a start with parallel spins.", "Band gap (optB88-vdW): 2.92 eV, indirect, from a point near k = (0.56, 0, 0.02) to the zone-boundary point k = (0, 0, 1). The least direct gap is 3.04 eV, at the zone-boundary point k = (0, 0, 1). Spin–orbit coupling, which is left out, may narrow this gap. In our tests on 186 insulators with lead, pooled over methods from PBE and r²SCAN to hybrids and G₀W₀, it took 0.3 eV off the gap in the median, and up to 1.4. Here k is in the reciprocal axes of the conventional cell."]}, "run_times": {"this_calculation": ["VASP, optB88-vdW single point, 2 runs (16 atoms): 83 s (16 k-points, spin-polarised, light settings) and 1.8 min (75 k-points) on 32 vCPUs.", "The learned potential PET-OMat, finite-difference Hessian to precondition DFT's relaxation (16 atoms): 9 s on 4 vCPUs (Intel Xeon).", "VASP, optB88-vdW relaxation (16 atoms, 16 k-points, 5 steps): 4.7 min on 32 vCPUs (Intel Xeon).", "VASP, optB88-vdW single point with band energies (16 atoms, 16 k-points, bands at 91 k-points): 6.1 min on 32 vCPUs (AMD EPYC).", "Together these used 7.5 vCPU-hours."]}}